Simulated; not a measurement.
{"formula": "GdSbSe", "space_group": "P4/nmm", "property": "electric field gradients and quadrupole couplings", "method": {"name": "r²SCAN+rVV10", "program": "dft", "known_error": "In our tests on 74 crystals, none a known magnet or with a U, 83 quadrupole couplings lay typically 10% from the measured ones, but small ones can be far off, and in four salts with nearly degenerate d orbitals Fe's Mössbauer splittings were mostly 1.6 to 3 times too large."}, "notes": ["The gradients are for atoms at rest. Vzz is the tensor's principal value of largest size. A coupling is the size of eQVzz/h, for the isotope's tabulated quadrupole moment Q (Stone, IAEA, INDC(NDS)-0833, 2021).", "Spin–orbit coupling is left out, which can move the gradients at and beside Gd and Sb. In our tests it moved some heavy elements' by next to nothing, and Bi's in Bi₂Se₃ by over half.", "The gradient at Gd is less sure than the known error says: in our tests on three metals, Gd's was 0.4 to 1.6 times the measured one.", "The gradients are those of the magnetic state, whose order, uneven filling of the orbitals or slight distortion can give a site a gradient or an asymmetry that the structure's symmetry forbids. Where it makes a site's atoms differ, the largest is given. An NQR line leaves out the hyperfine field of that order, which would split it."], "caution": "The crystal's structure or ground state is in some doubt; see the notes after the results.", "structure": {"origin_choice": 2, "cell": {"a": 4.146, "c": 8.9}, "sites": [["Gd", "2c", 0.25, 0.25, 0.2966], ["Sb", "2a", 0.75, 0.25, 0], ["Se", "2c", 0.25, 0.25, 0.6268]], "relaxed_in": "r²SCAN+rVV10", "starting_structure": "a calculated one from the Alexandria database"}, "values": {"sites": {"Gd": {"Vzz_1e21_V_per_m2": -1.63, "asymmetry": 0.04, "isotope": "155Gd", "quadrupole_coupling_size_MHz": 50.2, "highest_NQR_line_MHz": 25.1}, "Sb": {"Vzz_1e21_V_per_m2": -40.3, "asymmetry": 0.0, "Vzz_axis": "along c", "isotope": "121Sb", "quadrupole_coupling_size_MHz": 529, "highest_NQR_line_MHz": 159}, "Se": {"Vzz_1e21_V_per_m2": -6.27, "asymmetry": 0.0}}}, "ground_state": {"method": "r²SCAN+rVV10", "program": "dft", "energy_above_hull_meV_per_atom": 0, "magnetic_order": "antiferromagnetic"}, "notes_on_the_results": {"notes": ["By Löwdin's projections, Sb's p orbital along the axis of Vzz holds 1.42 electrons, and the two across it 1.00 each on average. These counts move charge from anions to cations, so they compare only between sites with like neighbours, and to about 0.03 electron. In our tests such counts followed large changes of a gradient, but not always those of about 10%.", "The remaining notes are on the crystal's structure and ground state.", "r²SCAN+rVV10 can choose the wrong magnetic order in a metal."]}, "run_times": {"this_property": ["r²SCAN+rVV10 single point with electric field gradients (12 atoms, 192 k-points, spin-polarised): 38 s on 16 vCPUs (Intel Xeon).", "r²SCAN+rVV10 single point (12 atoms, 192 k-points, spin-polarised): 52 s on 16 vCPUs (Intel Xeon).", "Together these used 24 vCPU-minutes."]}}